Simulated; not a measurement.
{"formula": "NiIr", "space_group": "Pmmn", "property": "magnetic moments under pressure", "method": {"name": "r²SCAN, from cells of slightly less and more volume with the shape and atoms relaxed, at 0 K", "program": "dft", "known_error": "In our tests of r²SCAN on three strongly magnetic metals, the net moment's fall with pressure was within 12% of the measured one in two of them, but three times too small in YFe₂, and in 29 crystals whose d ln m/d ln V was 1 or more, another meta-GGA found no magnetic order in half, and typically differed by a factor of two in the rest."}, "notes": ["The values leave out spin–orbit coupling.", "The remaining notes are on the crystal's structure and ground state.", "r²SCAN can give a metal moments that are too large, or that the real one lacks, and can choose the wrong order."], "values": {"log_moment_slope_with_log_volume": 6.7, "hydrostatic_bulk_modulus_GPa": 274}, "structure": {"origin_choice": 2, "cell": {"a": 2.659, "b": 4.292, "c": 4.412}, "sites": [["Ni", "2a", 0.25, 0.25, 0.0818], ["Ir", "2b", 0.25, 0.75, 0.4135]], "relaxed_in": "r²SCAN", "starting_structure": "a calculated one from the Alexandria database"}, "ground_state": {"method": "r²SCAN", "program": "dft", "energy_above_hull_meV_per_atom": 56, "magnetic_order": "antiferromagnetic"}, "notes_on_the_results": {"notes": ["With 2% less and more volume (steps of 0.02 in ln V), and the shape and atoms relaxed, in the same magnetic order, the pressure changes by +5.76 and −5.18 GPa, which is a bulk modulus of 274 GPa. Each 1% of volume changes a by 0.32%, b by 0.33% and c by 0.34%.", "The integral of the spin density's size, which is 0.32 μB per atom, changes by −14.24% when squeezed and by +12.55% when stretched, so d ln m/d ln V is 6.70.", "The remaining notes are on the crystal's structure and ground state.", "The crystal lies 56 meV per atom above another structure of this formula, one from Alexandria in space group I4_1/amd."]}, "run_times": {"this_property": ["r²SCAN relaxation in a fixed cell, 6 runs (8 atoms, 832 k-points, spin-polarised): from 16 s (2 steps) to 1.9 min (3 steps) on 16 vCPUs, summing to 4.7 min."]}}